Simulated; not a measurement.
{"series": "The ions of HfHClₙ, in the gas", "what_changes": "the number of Cl ligands, n", "about": "These values are gathered from the members' own records, and the series may have further members that aren't given here. A pair of members is compared in the methods that have both. The methods disagree on it if two put it in opposite orders, each by more than any stated margin, and it's otherwise too close to tell if one is within that margin. Signs are counted likewise. A percentage is null where the mean size is within the margin. Agreement between methods doesn't show that they're right.", "quantities": [{"quantity": "the vertical ionisation energy, in eV", "methods_and_checks": ["Single points in PySCF, in a triple-zeta basis with diffuse functions (quadruple zeta for CCSD(T)), on ωB97X-D3(BJ) structures, with a shared spin–orbit shift and, unless the value is vertical, zero-point energy. A member may never have been made. The check that follows covers only the members that are marked as within it. On 24 measured vertical ionisation energies of transition metals' compounds (d⁰ and d¹⁰ halides and oxides, metallocenes and two carbonyls), ωB97M-V is off by a mean of 0.22 eV (2.3%), which passes the limit of 5% that was set beforehand, as do its trends."], "members": [{"member": "HfH", "note": "The spin–orbit shift, which is only rough for a transition metal's ions, is 0.14 eV for this value. In ωB97M-V, HfH⁺ at the neutral's structure is a mixture of spins (⟨S²⟩ is 0.53, against 0.00 for a pure singlet), and no energy is corrected for that.", "ωB97M-V": 6.85, "PBE0-D3(BJ)": 6.8, "r²SCAN-D4": 6.84, "B2GP-PLYP-D3(BJ)": 6.81, "CCSD(T)": 6.91}, {"member": "HfHCl", "note": "In ωB97M-V, HfHCl is a mixture of spins (⟨S²⟩ is 0.26, against 0.00 for a pure singlet), and no energy is corrected for that.", "ωB97M-V": 7.68, "PBE0-D3(BJ)": 7.6, "r²SCAN-D4": 7.63, "B2GP-PLYP-D3(BJ)": 7.55, "CCSD(T)": 7.66}, {"member": "HfHCl2", "ωB97M-V": 7.97, "PBE0-D3(BJ)": 8.02, "r²SCAN-D4": 8.09, "B2GP-PLYP-D3(BJ)": 7.97, "CCSD(T)": 7.95}, {"member": "HfHCl3", "ωB97M-V": 11.76, "PBE0-D3(BJ)": 11.42, "r²SCAN-D4": 11.23, "B2GP-PLYP-D3(BJ)": 11.49, "CCSD(T)": 11.58}], "agreement": {"margin": 0.05, "all methods": {"on_each_member's_sign": {"agree": 4, "disagree": 0}, "on_each_pair's_order": {"agree": 6, "disagree": 0}}, "PBE0-D3(BJ) against ωB97M-V": {"on_each_member's_sign": {"agree": 4, "disagree": 0}, "on_each_pair's_order": {"agree": 6, "disagree": 0}, "mean_difference": -0.105, "mean_absolute_difference_as_percent_of_the_mean_size": 1.5, "mean_absolute_difference_in_changes_between_members_as_percent_of_their_mean_size": 8.0}, "r²SCAN-D4 against ωB97M-V": {"on_each_member's_sign": {"agree": 4, "disagree": 0}, "on_each_pair's_order": {"agree": 6, "disagree": 0}, "mean_difference": -0.117, "mean_absolute_difference_as_percent_of_the_mean_size": 2.1, "mean_absolute_difference_in_changes_between_members_as_percent_of_their_mean_size": 13.2}, "B2GP-PLYP-D3(BJ) against ωB97M-V": {"on_each_member's_sign": {"agree": 4, "disagree": 0}, "on_each_pair's_order": {"agree": 6, "disagree": 0}, "mean_difference": -0.11, "mean_absolute_difference_as_percent_of_the_mean_size": 1.3, "mean_absolute_difference_in_changes_between_members_as_percent_of_their_mean_size": 6.0}, "CCSD(T) against ωB97M-V": {"on_each_member's_sign": {"agree": 4, "disagree": 0}, "on_each_pair's_order": {"agree": 6, "disagree": 0}, "mean_difference": -0.04, "mean_absolute_difference_as_percent_of_the_mean_size": 0.8, "mean_absolute_difference_in_changes_between_members_as_percent_of_their_mean_size": 4.8}}}, {"quantity": "the adiabatic ionisation energy, in eV", "methods_and_checks": ["Single points in PySCF, in a triple-zeta basis with diffuse functions (quadruple zeta for CCSD(T)), on ωB97X-D3(BJ) structures, with a shared spin–orbit shift and, unless the value is vertical, zero-point energy. A member may never have been made. Each ion has the lowest form that any start reached. Other isomers weren't searched for, and may lie lower. The check that follows covers only the members that are marked as within it. On 23 measured adiabatic ionisation energies of transition metals' compounds (small oxides, carbonyls, Cp compounds and three monofluorides), ωB97M-V is off by a mean of 0.22 eV (2.9%), which passes the limit of 5% that was set beforehand, as do its trends."], "members": [{"member": "HfH", "note": "The spin–orbit shift, which is only rough for a transition metal's ions, is 0.11 eV for this value. In ωB97M-V, HfH⁺ is a mixture of spins (⟨S²⟩ is 0.50, against 0.00 for a pure singlet), and no energy is corrected for that.", "ωB97M-V": 6.77, "PBE0-D3(BJ)": 6.74, "r²SCAN-D4": 6.78, "B2GP-PLYP-D3(BJ)": 6.75, "CCSD(T)": 6.86}, {"member": "HfHCl", "note": "In ωB97M-V, HfHCl is a mixture of spins (⟨S²⟩ is 0.26, against 0.00 for a pure singlet), and no energy is corrected for that.", "ωB97M-V": 7.27, "PBE0-D3(BJ)": 7.13, "r²SCAN-D4": 7.12, "B2GP-PLYP-D3(BJ)": 7.13, "CCSD(T)": 7.27}, {"member": "HfHCl2", "ωB97M-V": 7.57, "PBE0-D3(BJ)": 7.55, "r²SCAN-D4": 7.58, "B2GP-PLYP-D3(BJ)": 7.56, "CCSD(T)": 7.58}, {"member": "HfHCl3", "ωB97M-V": 10.73, "PBE0-D3(BJ)": 10.47, "r²SCAN-D4": 10.43, "B2GP-PLYP-D3(BJ)": 10.67, "CCSD(T)": 10.74}], "agreement": {"margin": 0.05, "all methods": {"on_each_member's_sign": {"agree": 4, "disagree": 0}, "on_each_pair's_order": {"agree": 6, "disagree": 0}}, "PBE0-D3(BJ) against ωB97M-V": {"on_each_member's_sign": {"agree": 4, "disagree": 0}, "on_each_pair's_order": {"agree": 6, "disagree": 0}, "mean_difference": -0.112, "mean_absolute_difference_as_percent_of_the_mean_size": 1.4, "mean_absolute_difference_in_changes_between_members_as_percent_of_their_mean_size": 6.8}, "r²SCAN-D4 against ωB97M-V": {"on_each_member's_sign": {"agree": 4, "disagree": 0}, "on_each_pair's_order": {"agree": 6, "disagree": 0}, "mean_difference": -0.107, "mean_absolute_difference_as_percent_of_the_mean_size": 1.5, "mean_absolute_difference_in_changes_between_members_as_percent_of_their_mean_size": 8.9}, "B2GP-PLYP-D3(BJ) against ωB97M-V": {"on_each_member's_sign": {"agree": 4, "disagree": 0}, "on_each_pair's_order": {"agree": 6, "disagree": 0}, "mean_difference": -0.0575, "mean_absolute_difference_as_percent_of_the_mean_size": 0.7, "mean_absolute_difference_in_changes_between_members_as_percent_of_their_mean_size": 3.5}, "CCSD(T) against ωB97M-V": {"on_each_member's_sign": {"agree": 4, "disagree": 0}, "on_each_pair's_order": {"agree": 6, "disagree": 0}, "mean_difference": 0.0275, "mean_absolute_difference_as_percent_of_the_mean_size": 0.3, "mean_absolute_difference_in_changes_between_members_as_percent_of_their_mean_size": 2.2}}}, {"quantity": "the adiabatic electron affinity, in eV", "methods_and_checks": ["Single points in PySCF, in a triple-zeta basis with diffuse functions (quadruple zeta for CCSD(T)), on ωB97X-D3(BJ) structures, with a shared spin–orbit shift and, unless the value is vertical, zero-point energy. A member may never have been made. Each ion has the lowest form that any start reached. Other isomers weren't searched for, and may lie lower. The check that follows covers only the members that are marked as within it. On 36 measured adiabatic electron affinities of transition metals' compounds (mostly oxides and carbonyls, with only two halides), ωB97M-V is off by a mean of 0.20 eV (9.8%), which passes the limit of 12% that was set beforehand, as do its trends."], "members": [{"member": "HfH", "note": "It's within the check.", "ωB97M-V": 0.22, "PBE0-D3(BJ)": 0.45, "r²SCAN-D4": 0.51, "B2GP-PLYP-D3(BJ)": 0.23, "CCSD(T)": 0.31}, {"member": "HfHCl", "note": "In ωB97M-V, HfHCl is a mixture of spins (⟨S²⟩ is 0.26, against 0.00 for a pure singlet), and no energy is corrected for that.", "ωB97M-V": 0.94, "PBE0-D3(BJ)": 0.92, "r²SCAN-D4": 0.9, "B2GP-PLYP-D3(BJ)": 1.01, "CCSD(T)": 1.03}, {"member": "HfHCl2", "ωB97M-V": 1.05, "PBE0-D3(BJ)": 1.01, "r²SCAN-D4": 1.04, "B2GP-PLYP-D3(BJ)": 1.06, "CCSD(T)": 1.19}, {"member": "HfHCl3", "ωB97M-V": 1.0, "PBE0-D3(BJ)": 0.98, "r²SCAN-D4": 0.99, "B2GP-PLYP-D3(BJ)": 0.9, "CCSD(T)": 0.96}], "agreement": {"margin": 0.05, "all methods": {"on_each_member's_sign": {"agree": 4, "disagree": 0}, "on_each_pair's_order": {"agree": 3, "disagree": 1, "too_close_to_tell": 2}}, "PBE0-D3(BJ) against ωB97M-V": {"on_each_member's_sign": {"agree": 4, "disagree": 0}, "on_each_pair's_order": {"agree": 5, "disagree": 0, "too_close_to_tell": 1}, "mean_difference": 0.0375, "mean_absolute_difference_as_percent_of_the_mean_size": 9.7, "mean_absolute_difference_in_changes_between_members_as_percent_of_their_mean_size": 31.8}, "r²SCAN-D4 against ωB97M-V": {"on_each_member's_sign": {"agree": 4, "disagree": 0}, "on_each_pair's_order": {"agree": 5, "disagree": 0, "too_close_to_tell": 1}, "mean_difference": 0.0575, "mean_absolute_difference_as_percent_of_the_mean_size": 10.9, "mean_absolute_difference_in_changes_between_members_as_percent_of_their_mean_size": 38.8}, "B2GP-PLYP-D3(BJ) against ωB97M-V": {"on_each_member's_sign": {"agree": 4, "disagree": 0}, "on_each_pair's_order": {"agree": 3, "disagree": 1, "too_close_to_tell": 2}, "mean_difference": -0.0025, "mean_absolute_difference_as_percent_of_the_mean_size": 5.9, "mean_absolute_difference_in_changes_between_members_as_percent_of_their_mean_size": 20.0}, "CCSD(T) against ωB97M-V": {"on_each_member's_sign": {"agree": 4, "disagree": 0}, "on_each_pair's_order": {"agree": 4, "disagree": 1, "too_close_to_tell": 1}, "mean_difference": 0.07, "mean_absolute_difference_as_percent_of_the_mean_size": 11.2, "mean_absolute_difference_in_changes_between_members_as_percent_of_their_mean_size": 21.2}}}, {"quantity": "the peak of the total cross section for ionisation by electrons, in Å²", "methods_and_checks": ["The binary-encounter-Bethe (BEB) model, on PySCF's Hartree–Fock orbitals with its threshold moved to DFT's ionisation energy, or on G₀W₀'s levels from ωB97X-D3(BJ). Both have core potentials beyond Ne. On 1 measured peak cross section of a transition metal's compound, BEB on Hartree–Fock's levels is off by 0.30 Å² (2.0%), but that is too few to judge."], "members": [{"member": "HfH", "BEB on Hartree–Fock's levels": 7.54, "BEB on G₀W₀'s levels": 7.89}, {"member": "HfHCl", "note": "In ωB97M-V, HfHCl is a mixture of spins (⟨S²⟩ is 0.26, against 0.00 for a pure singlet), and no energy is corrected for that.", "BEB on Hartree–Fock's levels": 8.95, "BEB on G₀W₀'s levels": 9.8}, {"member": "HfHCl2", "BEB on Hartree–Fock's levels": 10.9, "BEB on G₀W₀'s levels": 12.0}, {"member": "HfHCl3", "BEB on Hartree–Fock's levels": 12.9, "BEB on G₀W₀'s levels": 14.4}], "agreement": {"BEB on G₀W₀'s levels against BEB on Hartree–Fock's levels": {"on_each_member's_sign": {"agree": 4, "disagree": 0}, "on_each_pair's_order": {"agree": 6, "disagree": 0}, "mean_difference": 0.95, "mean_absolute_difference_as_percent_of_the_mean_size": 9.4, "mean_absolute_difference_in_changes_between_members_as_percent_of_their_mean_size": 20.5}}}, {"quantity": "the mean static electronic polarisability, in Å³", "methods_and_checks": ["ωB97M-V without its VV10 term, in PySCF, with all electrons in x2c-TZVPPall and diffuse functions. The polarisability is the electronic part alone, from the dipole in small static fields. The check that follows covers only the members that are marked as within it. On 16 measured polarisabilities (of hydrides, halides, three metallocenes and OsO4), ωB97M-V is off by a mean of 0.31 Å³ (3.6%), which passes the limit of 6% that was set beforehand, as do its trends."], "members": [{"member": "HfH", "ωB97M-V": 13.2}, {"member": "HfHCl", "note": "In ωB97M-V, HfHCl is a mixture of spins (⟨S²⟩ is 0.26, against 0.00 for a pure singlet), and no energy is corrected for that.", "ωB97M-V": 11.9}, {"member": "HfHCl2", "ωB97M-V": 11.2}, {"member": "HfHCl3", "ωB97M-V": 12.2}]}]}